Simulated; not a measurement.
{"fragment": "AlCpCl", "formula": "AlC5H5Cl", "abbreviations": {"Cp": "cyclopentadienyl, C5H5"}, "face": "Al₃Ta(110)", "about": "Part of a network of reactions for the thermal atomic layer deposition of Al3Ta on itself. The slab was cut from the crystal at rev-vdW-DF2's lattice (a = 3.846, c = 8.550 Å), and is 8.1 Å thick, with its lowest 57% of atoms held and Al outermost. In rev-vdW-DF2 it had the lowest surface energy of 23 endings of 9 low-index faces that aren't polar, each in its smallest cell, at chemical potentials midway between those of the film's equilibria with its two neighbouring solids. In rev-vdW-DF2's tests of this slab with Cl, CO and an adatom, a finer k-mesh than the energies' moved an energy of adsorption by up to 0.01 eV (0.7%), a wider cell (where the site was the same) by 0.01 eV (0.6%), and more held layers by 0.04 eV (2.3%), where the percentages are of those energies' mean size.", "method": "Plane-wave PAW DFT. rev-vdW-DF2 made the structures and vibrations, from starts that learned potentials proposed, and r²SCAN+rVV10, optB88-vdW and RPBE are single points on those structures. optB88-vdW is close kin to rev-vdW-DF2, so their agreement shows little, and RPBE has no dispersion, so it binds large fragments too weakly. A star marks what is adsorbed. Each fragment is alone in its cell on a clean face, where a film that grows is crowded and rough. Energies are electronic, with no zero-point energy unless they say so. The slab is Al66Ta18, with its lowest 48 atoms held, in a cell of 1.40 nm² by 25 Å, with a dipole correction. Its k-mesh is 2×2 shifted for structures and 3×3 for energies, which are extrapolated from a Gaussian smearing of 0.2 eV. Each energy had a search for lower electronic states. rev-vdW-DF2's also tested for a magnet, and the other methods have spin only where it found one. Free molecules and solids were relaxed in rev-vdW-DF2 too, in cells and meshes of their own, and each method has one cutoff for them and the slab. Atoms count as bonded within 1.22 times the sum of their covalent radii plus 0.1 Å, and hollows of different stacking aren't told apart. Wavenumbers are with the slab held still, so by the reduced mass the stretch of a bond to one of its atoms is too low, by up to about half where that atom is much the lighter.", "search": "The learned potential PET-MAD relaxed 112 starts, which were made by docking it at random sites. It then tried 96 changes to the lowest. Another learned potential relaxed 144 more starts. DFT relaxed 5 of the proposed structures.", "known_errors": ["Against 9 binding energies of H, O and small molecules on Ru, Rh and Ir, derived from measurements, the mean absolute error was 0.33 eV (29% of the mean size) in rev-vdW-DF2, 0.49 (43%) in r²SCAN+rVV10, 0.33 (29%) in optB88-vdW and 0.29 (25%) in RPBE. In rev-vdW-DF2, all of them were too strong. RPBE's error is mostly that of NH₃ and two alkanes, which it binds too weakly or not at all. In rev-vdW-DF2, 7 differences between them of over 0.2 eV (0.61 on average) were 25% off, and 100% had the right sign. So rev-vdW-DF2 missed our pass mark (0.2 eV and 25%, with differences under 50% off and 85% right in sign). Trends between faces are barely tested. No measured case had a halogen, a precursor or a large ligand, or was on Mo or a compound.", "In all 26 whole reactions that were checked against tabulated enthalpies (of metal halides, carbonyls and RuO₄), all four methods put the way from the gaseous precursor to the film too far uphill, by a mean 1.6 to 1.9 eV a molecule (47% to 57% of the mean size). Their spread doesn't show this error, and how it's shared among the steps is unknown.", "A random 75 early fragments were searched again, about three times as hard and from another seed. In rev-vdW-DF2 that found a state over 0.1 eV lower (3% of a mean formation energy) in 6 of them, by at most 0.8 eV. The larger ones among them had had about 50 to 65 starts on PET-MAD, where later ones have 112."], "first_starts_that_became_something_else_on_PET-MAD": {"Al(Cp)* + Cl*": 12}, "formation_energy_eV": {"reaction": "Al(solid) + 5 CH4(g) + HCl(g) → AlCpCl* + 8 H2(g)", "rev-vdW-DF2": 3.3, "r²SCAN+rVV10": 3.95, "optB88-vdW": 3.16, "RPBE": 4.96, "range": "1.80 eV, 47% of their mean size (0.79 eV without RPBE)", "signs": "agree"}, "in_rev-vdW-DF2": {"bonded": "Al to 4 Al and 1 Ta; Cl to 1 Al", "bonds_to_the_slab_Å": {"Al1–Ta(s)": [2.61], "Al1–Al(s)": [2.84, 2.95, 2.99, 3.1], "Cl12–Al(s)": [2.47]}, "own_bonds_Å": {"Al1–C4": 2.12, "C2–C4": 1.44, "Al1–C6": 2.44, "C4–C6": 1.45, "C6–C8": 1.4, "C2–C10": 1.4, "C8–C10": 1.43, "Al1–Cl12": 2.32}, "bader_charge_e": -0.49, "bader_charges_e": {"Al1": 1.12, "C2": -0.12, "C4": -0.45, "C6": -0.17, "C8": -0.11, "C10": -0.17, "Cl12": -0.88}, "work_function_eV": {"clean": 4.01, "with_it": 3.71}, "d_band_centre_of_the_bonded_atoms_when_clean_eV": 0.47, "largest_move_of_a_slab_atom_Å": 0.13, "wavenumbers_cm-1": "42 51 74 84 119 126 153 160 193 209 329 406 583 599 735 764 769 817 821 850 879 977 994 1047 1052 1098 1236 1320 1360 1398 1440 3091 3104 3118 3125 3132", "poses_and_their_eV_above_it_on_the_structures_mesh": [["Al to 4 Al and 1 Ta; Cl to 1 Al", 0.0], ["Al to 4 Al and 1 Ta; C to 1 Al (×2); Cl to 1 Al", 0.53]], "structure_Å": "Al1 0.00 0.00 1.42; C2 1.66 1.86 2.79; H3 2.74 1.69 2.77; C4 0.69 0.89 3.22; H5 0.92 0.01 3.82; C6 -0.60 1.56 3.20; H7 -1.54 1.14 3.53; C8 -0.40 2.87 2.72; H9 -1.17 3.63 2.61; C10 0.99 3.05 2.48; H11 1.46 3.99 2.18; Cl12 -1.19 -1.69 2.48; Ta(s) 0.13 0.13 -1.18; Al(s) 1.53 -2.07 -0.02; Al(s) -1.27 2.29 -0.01; Al(s) -1.29 -2.12 0.05; Al(s) 1.54 2.30 0.03"}, "run_times": ["a search for a fragment's poses with the learned potential PET-MAD (96 atoms): 706 s on 16 vCPUs (AMD EPYC).", "relaxations with a learned potential, and not DFT (96 atoms): 18 s on one shared H100.", "rev-vdW-DF2 relaxation of a slab, 6 runs (84 to 96 atoms): 35 to 289 s each on 16 vCPUs (AMD EPYC, Intel Xeon).", "rev-vdW-DF2 single point on a slab, with a search for lower electronic states, 3 runs (84 to 96 atoms): 18 to 240 s each on 16 vCPUs (AMD EPYC).", "r²SCAN+rVV10 single point on a slab, with a search for lower electronic states, 2 runs (84 to 96 atoms): 126 to 201 s each on 16 vCPUs (AMD EPYC, Intel Xeon).", "optB88-vdW single point on a slab, with a search for lower electronic states, 2 runs (84 to 96 atoms): 29 to 119 s each on 16 vCPUs (AMD EPYC, Intel Xeon).", "RPBE single point on a slab, with a search for lower electronic states, 2 runs (84 to 96 atoms): 28 to 126 s each on 16 vCPUs (AMD EPYC, Intel Xeon).", "rev-vdW-DF2 force constants of an adsorbate by finite differences in the DFT code, 2 runs (96 atoms): 780 to 1,066 s each on 16 vCPUs (AMD EPYC, Intel Xeon)."]}